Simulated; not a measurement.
{"formula": "SrPdSb3", "space_group": "Pbcm", "property": "orbital make-up of the electronic states", "method": {"name": "r²SCAN+rVV10, with Löwdin's projections of the states", "program": "our DFT code", "known_error": "In our tests on 61 crystals, our DFT code and VASP agreed within 0.05 eV on a centre and 1 point on a share nine times in ten, but another choice of orbitals often changes a share by 10 to 60% of itself, and typically moves a centre by 0.1 eV, or by 0.3 for an early metal's d and 0.7 for a metal's p."}, "notes": ["Our DFT code projects the states on free atoms' orbitals, made orthogonal by Löwdin's method, and our own script averages over energy, so counts and shares are approximate.", "A shell's centre is the mean energy of the middle 80% of its filled states, over all its element's atoms, and its marks are the means around their 10% and 90% points. Its count includes its share of the bonds, so a formally empty shell has one too.", "Energies are from the Fermi level, and states are counted down to −12 eV, or −17 for Sb 5s and Sb 5p. A shell may have gaps between its marks, so its centre is a mean and needn't be a level. Weight in a distant band can pull a mark far out, and the centre too.", "Densities of states are of both spins, and are converged to about 5%, except beside narrow peaks and in dips. Those at the Fermi level are averaged over about 0.1 eV, so beside a steep edge they take in its tail.", "The rest of the states lies in shells that aren't named, such as most elements' outer s, or in no orbital, as between the atoms. Most metals' empty p shells aren't projected on, so their neighbours' counts and shares take in part of that weight.", "The empty d shell of Sr is projected on for the shares, and not for the counts.", "The d shell of Sr is wide enough to take in part of the neighbours' states, so its weight at the Fermi level can be too high.", "These states are calculated without spin–orbit coupling, which would split Sb 5p."], "structure": {"cell": {"a": 13.947, "b": 6.185, "c": 6.153}, "sites": [["Sr", "4d", 0.1919, 0.0087, 0.25], ["Pd", "4c", 0.4092, 0.25, 0], ["Sb", "4c", 1.0004, 0.25, 0], ["Sb", "4d", 0.2965, 0.522, 0.25], ["Sb", "4d", 0.439, 0.8867, 0.25]], "relaxed_in": "r²SCAN+rVV10", "starting_structure": "a calculated one from the Alexandria database"}, "values": {"filled_shells": {"Pd 4d": {"electrons_per_atom": 9.3, "centre_eV": -3.74, "lower_mark_eV": -5.3, "upper_mark_eV": -2.0}, "Sb 5s": {"electrons_per_atom": 1.8, "centre_eV": -9.26, "lower_mark_eV": -11.3, "upper_mark_eV": -4.1}, "Sb 5p": {"electrons_per_atom": 3.6, "centre_eV": -2.84, "lower_mark_eV": -6.3, "upper_mark_eV": -0.6}}, "states_at_the_fermi_level_per_eV_per_atom": 0.44, "mean_states_per_eV_per_atom_in_ranges_from_the_fermi_level": {"−1.5 to 0 eV": 0.54, "−0.3 to 0 eV": 0.5, "0 to 0.3 eV": 0.41, "0 to 1.5 eV": 0.38}, "shares_at_the_fermi_level_percent": {"Sb 5p": 59, "Sr 4d": 15, "Pd 4d": 14, "Sb 5s": 7, "the rest": 4}, "states_at_the_fermi_level_per_eV_per_atom_of_its_element": {"Sr 4d": 0.33, "Pd 4d": 0.32, "Sb 5s": 0.052, "Sb 5p": 0.44}}, "ground_state": {"method": "r²SCAN+rVV10", "program": "our DFT code", "energy_above_hull_meV_per_atom": 63, "magnetic_order": "none"}, "notes_on_the_results": {"notes": ["Within 1.5 eV of the Fermi level the density of states, per eV and atom and averaged over about 0.1 eV, is highest (0.81) at −1.30 eV. Within 1.5 eV of the Fermi level it is lowest (0.20) at +0.60 eV."]}, "run_times": {"this_property": ["Our DFT code, r²SCAN+rVV10 single point with density of states, 2 runs (20 atoms, 108 k-points, 605-point k-mesh for the density of states): 46 s to 2.4 min each on 16 vCPUs.", "Of these, the runs added for the analysis of the shells (methods run: r²SCAN+rVV10) used 12 vCPU-minutes.", "Of these, the runs added for the analysis of the Fermi level (methods run: r²SCAN+rVV10) used 39 vCPU-minutes.", "A calculation may also rest on runs that weren't added for it."]}}